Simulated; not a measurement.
{"material": "rutile TiO₂ with 2 Y for Ti and 1 O vacancy in 16 formula units, in the lowest arrangement found, stress-free", "wanted": "its permittivity, soft modes and gap, as a capacitor's dielectric", "series": ["rutile TiO₂ with 2 M for Ti and 1 O vacancy in 16 formula units, in the lowest arrangement found, stress-free: M changes", "rutile TiO₂ with n times 2 Y for Ti and 1 O vacancy, in the lowest arrangement found, stress-free: the share changes", "rutile TiO₂ with 2 Y for Ti in 16 formula units, made neutral, in the lowest arrangement found, stress-free: what makes it neutral changes"], "method": "Plane-wave PAW DFT in VASP 6.6.1 (a patched build, r10 and r13), at 0 K and without spin, in a neutral periodic cell, Ti₁₄Y₂O₃₁. It has a cutoff of 600 eV, mostly the GW potentials, a correction for Pulay stress, and 8 k-points, moved a quarter of a step off Γ. The learned potential PET-MAD relaxed all 44 distinct arrangements of the added and missing atoms. It then searched for distortions from 218 shaken starts, and PBEsol relaxed its lowest 5 minima and went on from the lowest. The arrangements had two searches, of which the second and longer favoured symmetric ones, and replaced the first only if PBEsol put it 3 meV per formula unit lower. As the cell repeats, its added Y atoms form endless rows of sites under 4.7 Å apart. Each functional relaxed the atoms and the lattice itself, and went on downhill wherever a vibration at Γ was unstable, alone or with a strain, whose stiffness was taken from the learned potential. So only distortions with this cell's period were tried. Force constants are by central differences: along all 138 directions in PBEsol, and along the soft and polar ones (17 in r²SCAN+rVV10 and 22 in the LDA) in the others, with PBEsol's between the rest. Optical permittivities and Born charges are by perturbation theory, which VASP doesn't have for meta-GGAs. So each permittivity that is labelled r²SCAN+rVV10 has that functional's structure and forces, but PBEsol's optical part and Born charges on that structure. For fields of 1 MV/cm, the atoms are relaxed at fixed strain under the field's forces on their zero-field Born charges, with the symmetry that the field leaves. Gaps are on a finer mesh through Γ. A hybrid's is for the r²SCAN+rVV10 structure, as PBEsol's gap there plus the hybrid's change from it on a coarse mesh. The dielectric-dependent hybrid is PBE0 with its share of exact exchange set to 1 over PBEsol's mean optical permittivity there.", "definitions": "Permittivities are relative and at fixed strain, for one domain with classical ions at 0 K, and have no part from moving walls, hopping defects or carriers. a, b and c are the conventional axes of the ideal rutile structure, as this cell deforms them. Where it shears them, values along a, b and c are along the three perpendicular directions that lie nearest to them. A mean is a third of the trace. A numerical range is for every force constant being 0.1 eV/Å² stiffer or softer, and a permittivity is given as over a value where a direction that carries a dipole is too flat to resolve. The permittivity between two fields is the change in electric displacement over the change in field, each applied to the relaxed cell. An axis's soft mode is the lowest transverse vibration that gives at least a tenth of the ions' permittivity along it, or else the one that gives most. Where several give about a tenth, a slight change in the forces can change which that is. A negative frequency is an imaginary one. A polar distortion is one that allows a polarisation which the ions on their ideal sites wouldn't, and may be only a dopant's off-centring. Shifts are from the nearest ideal sites, less the anions' mean shift. Their polarisation has no part from the electrons, and includes that of the atoms that move around a dopant or vacancy, which isn't ferroelectricity. Space groups hold within 0.012 Å, and coordinations are Hoppe's effective ones. A cell's framework is the bonds of the cations on Ti's sites, up to 1.3 times each one's mean length. The cell counts as its phase while it keeps most of the ideal framework's bonds, gains few others, and keeps roughly its shape, so it may be tilted, distorted, or rebuilt around a dopant.", "known_errors": ["Against measurements, where the first method is judged by marks that were set beforehand. In these checks alone, a cell with any polar distortion counts as having a 1/ε of 0, since none of the measured crystals is ferroelectric.", "1/ε of rutile, anatase, SnO₂ and GeO₂ at room temperature, in r²SCAN+rVV10, PBEsol and the LDA: 7 values are off by a mean 27%, 31% and 21%, or with signs −23%, −31% and −19% (mark 20%). That misses.", "1/ε of rutile, titanates and BaZrO₃ under 50 K, in r²SCAN+rVV10, PBEsol and the LDA: 6 values are off by a mean 32%, 49% and 31%, or with signs −27%, −49% and −2.7% (mark 20%). That misses.", "1/ε between undoped oxides or their axes, in r²SCAN+rVV10, PBEsol and the LDA: 20 changes are off by 23%, 24% and 26% of their mean size (mark 50%); the sign is right in 20, 20 and 20 of 20 (mark 80%). That passes. Scored again afterwards, with each polar cell's own permittivity: 20 changes are off by 24%, 26% and 26% of their mean size; the sign is right in 20, 19 and 20 of 20.", "1/ε with doping or alloying, in rutile, perovskites and MgO, where Al in rutile has only a sign, in r²SCAN+rVV10, PBEsol and the LDA: 7 changes are off by 132%, 122% and 136% of their mean size (mark 50%); the sign is right in 8, 5 and 7 of 10 (mark 80%). That misses. Scored again afterwards, with each polar cell's own permittivity: 7 changes are off by 62%, 72% and 63% of their mean size; the sign is right in 8, 6 and 7 of 10.", "SrTiO₃'s permittivity between ±1 MV/cm at room temperature, from a fit that is probably extrapolated, and which of two directions in rutile a field lowers more, in r²SCAN+rVV10, PBEsol and the LDA: 1 value is off by 39%, 54% and 17%, or with signs 39%, 54% and 17% (mark 30%); the sign is right in 1, 1 and 1 of 1 (mark 100%). That misses.", "Undoped oxides' soft modes at room temperature, in r²SCAN+rVV10, PBEsol and the LDA: 11 values are off by a mean 17%, 27% and 15%, or with signs −14%, −27% and −9% (mark 15%). That misses.", "Undoped oxides' lattice constants at room temperature, in r²SCAN+rVV10, PBEsol and the LDA: 12 values are off by a mean 0.2%, 0.3% and 1.2%, or with signs −0.2%, −0.3% and −1.2% (mark 0.5%). That passes.", "Undoped oxides' optical permittivity, which for the first method is PBEsol's on its structure, in r²SCAN+rVV10, PBEsol and the LDA: 7 values are off by a mean 15%, 16% and 15%, or with signs 15%, 16% and 15% (mark 10%). That misses.", "Undoped oxides' gaps, mostly optical ones, in HSE06, the dielectric-dependent hybrid, r²SCAN+rVV10, PBEsol and the LDA: 18 values are off by a mean 8%, 6%, 29%, 42% and 40%, or with signs −2.6%, 3.0%, −29%, −42% and −40% (mark 10%); 11 changes are off by 38%, 20%, 38%, 48% and 43% of their mean size (mark 50%); the sign is right in 10, 11, 10, 9 and 10 of 11 (mark 80%). That passes.", "Undoped rutile TiO₂ is much too soft here. Its permittivity in r²SCAN+rVV10 is about 270 along a and 440 along c, against a measured 90 and 167 at room temperature, and 115 and 251 at 4 K (Samara and Peercy). So it probably turns polar too readily with strain or dopants. In PBEsol even the stress-free crystal distorts, by its vibration at (½, ½, ¼), which the real one doesn't.", "A ferroelectric cell's permittivity is that of one frozen domain. So a dopant or strain that makes it more polar can lower it here, and yet raise it at room temperature, by bringing the Curie point nearer. No such permittivity has a check against measurements.", "A finer k-mesh moved a soft mode's force constant by up to 0.1 eV/Å² in rutile, anatase and SrTiO₃, which is about 3% of a permittivity of 100, and 30% of one of 1,000. Equivalent axes can differ by as much. Four cases were repeated whole on finer meshes, which moved their gaps by under 1%.", "In the first 63 repeats in Quantum ESPRESSO, with other potentials, PBEsol's 1/ε differed by a median 3%. Soft crystals differed more: KTaO₃'s permittivity was about 330 here and 2,500 there, and BaO's 109 and 75.", "A doped cell is one arrangement, and not an average over them. So the arrangement, and the cell's shape, can decide the sign of a change, and of a trend with the share.", "The learned potential slightly favours polar forms. Of the first 135 cells that were searched again from another seed, two ended lower, by 1 and 4 meV per formula unit. "], "doubts": ["Some of these results are doubtful; see the notes after them."], "static_permittivity_along_a_b_c": {"r²SCAN+rVV10": [66.4, 63.6, 124], "PBEsol": [68.0, 62.0, 128], "LDA": [63.1, 57.6, 163]}, "mean_static_permittivity": {"r²SCAN+rVV10": 84.8, "PBEsol": 86.0, "LDA": 94.6}, "principal_static_permittivities": {"r²SCAN+rVV10": [35.4, 81.0, 138], "PBEsol": [34.5, 80.8, 143], "LDA": [35.3, 72.5, 176]}, "optical_permittivity_along_a_b_c": {"PBEsol on the r²SCAN+rVV10 structure": [6.24, 6.18, 7.1], "PBEsol": [6.18, 6.11, 7.05], "LDA": [6.37, 6.29, 7.24]}, "along c (the most polarisable axis in PBEsol)": {"static_permittivity's_numerical_range": {"r²SCAN+rVV10": [114, 138], "PBEsol": [118, 143], "LDA": [144, 193]}, "permittivity_between_fields_of_±1_MV_per_cm": {"r²SCAN+rVV10": 195, "PBEsol": 206, "LDA": 192}, "polarisation_gained_in_each_field_uC_per_cm2": {"r²SCAN+rVV10": [24.89, 9.54], "PBEsol": [25.98, 10.29], "LDA": [23.14, 10.69]}, "energy_stored_in_each_field_J_per_cm3": {"r²SCAN+rVV10": [12.99, 4.56], "PBEsol": [13.27, 4.97], "LDA": [10.07, 4.9]}}, "soft_mode_along_a_b_c_per_cm": {"r²SCAN+rVV10": [74, 74, 60], "PBEsol": [223, 75, 61], "LDA": [57, 53, 53]}, "its_share_of_the_ions'_permittivity": {"r²SCAN+rVV10": [0.09, 0.16, 0.4], "PBEsol": [0.11, 0.14, 0.39], "LDA": [0.16, 0.12, 0.38]}, "the_cell's_lowest_and_highest_optical_vibration_per_cm": {"PBEsol": [49, 830]}, "gap_eV": {"r²SCAN+rVV10": 2.51, "PBEsol": 2.15, "LDA": 2.11, "HSE06": 3.72, "dielectric-dependent hybrid": 3.55}, "dielectric-dependent_hybrid's_share_of_exact_exchange": 0.154, "space_group": {"r²SCAN+rVV10": "P1, whose arrangement is itself polar", "PBEsol": "P1, whose arrangement is itself polar", "LDA": "P1, whose arrangement is itself polar"}, "a_b_c_A": {"r²SCAN+rVV10": [4.633, 4.659, 3.047], "PBEsol": [4.643, 4.666, 3.035], "LDA": [4.587, 4.612, 3.013]}, "angles_deg": {"r²SCAN+rVV10": [90.2, 89.6, 92.9], "PBEsol": [90.2, 89.6, 93.1], "LDA": [90.1, 89.7, 92.7]}, "volume_per_formula_unit_A3": {"r²SCAN+rVV10": 32.84, "PBEsol": 32.83, "LDA": 31.84}, "mean_polar_shift_of_Ti_along_a_b_c_A": {"r²SCAN+rVV10": [-0.051, 0.043, -0.029], "PBEsol": [-0.056, 0.049, -0.032], "LDA": [-0.044, 0.037, -0.021]}, "polarisation_of_the_ions'_shifts_by_formal_charges_uC_per_cm2": {"r²SCAN+rVV10": 11.9, "PBEsol": 13.3, "LDA": 10.4}, "what_explains_them_in_r²SCAN+rVV10": {"by_element": {"Ti": {"mean_bond_A": 1.93, "shortest_bond_A": 1.76, "coordination": 5.3, "largest_shift_A": 0.48, "mean_PBEsol_born_charge_along_a_b_c_e": [5.63, 5.58, 6.64]}, "Y": {"mean_bond_A": 2.231, "shortest_bond_A": 2.162, "coordination": 6.0, "largest_shift_A": 0.3, "mean_PBEsol_born_charge_along_a_b_c_e": [4.1, 4.13, 4.83]}, "O": {"largest_shift_A": 0.41, "mean_PBEsol_born_charge_along_a_b_c_e": [-2.81, -2.79, -3.31]}}, "framework's_bonds": {"ideal": 93, "lost": 0, "new": 1}, "cations_on_the_sites_beside_each_anion_vacancy": ["Ti Ti Ti"], "valence_edge": {"over_the_mean_potential_at_the_oxygen_cores_eV": 122.66, "elements'_shares": {"O": 0.98}}, "conduction_edge": {"over_the_mean_potential_at_the_oxygen_cores_eV": 125.17, "elements'_shares": {"Ti": 0.93, "O": 0.06}}}, "changes": {"from": "rutile TiO₂, stress-free", "1000 over the mean static permittivity": {"r²SCAN+rVV10": 8.7, "PBEsol": 9.5, "LDA": 6.5, "methods_agree_on_the_sign": "yes"}, "the permittivity between fields of ±1 MV/cm along the most polarisable axis": {"r²SCAN+rVV10": -109.0, "PBEsol": -209.0, "LDA": -80.0, "methods_agree_on_the_sign": "yes"}, "the gap, in eV": {"r²SCAN+rVV10": 0.3, "PBEsol": 0.28, "LDA": 0.27, "HSE06": 0.32, "dielectric-dependent hybrid": 0.55, "methods_agree_on_the_sign": "yes"}}, "r²SCAN+rVV10_structure": {"cell_A": [[4.535, 4.529, 6.102], [4.492, 4.55, -6.085], [-4.77, 4.785, -6.118]], "fractional_positions": {"Ti": "0.1395 0.3621 0.0244; 0.0119 0.9885 0.0094; 0.3902 0.1163 0.0302; 0.0008 0.4983 0.5248; 0.3828 0.6215 0.5062; 0.2403 0.2503 0.5138; 0.6051 0.3831 0.4698; 0.4928 0.9973 0.5032; 0.8970 0.1112 0.5509; 0.2636 0.7434 0.0237; 0.4685 0.5352 0.9554; 0.8971 0.5995 0.0319; 0.7360 0.2681 0.9325; 0.7527 0.7455 0.5253", "Y": "0.0873 0.8784 0.4699; 0.6374 0.8743 0.0086", "O": "0.0618 0.1294 0.4742; 0.2219 0.2687 0.6951; 0.4523 0.0323 0.6720; 0.0342 0.4728 0.3033; 0.1051 0.5915 0.0042; 0.2722 0.2184 0.2959; 0.1517 0.1558 0.9970; 0.3554 0.3531 0.0047; 0.5919 0.1315 0.0038; 0.0417 0.9689 0.8163; 0.2832 0.7363 0.8089; 0.1791 0.6139 0.5165; 0.3515 0.8428 0.4870; 0.5321 0.4793 0.8012; 0.2243 0.7749 0.1970; 0.4046 0.3993 0.4943; 0.6032 0.5925 0.4986; 0.7697 0.2170 0.7802; 0.4732 0.5351 0.1843; 0.6449 0.1610 0.4861; 0.8415 0.3575 0.4921; 0.9400 0.0406 0.1463; 0.7098 0.7764 0.6909; 0.9802 0.5320 0.7037; 0.5237 0.9717 0.3048; 0.3921 0.9090 0.0127; 0.8181 0.7277 0.3391; 0.6739 0.6071 0.0246; 0.8724 0.8308 0.9915; 0.9030 0.3926 0.9978; 0.8656 0.9293 0.5008"}}, "notes_on_the_results": {"doubts": ["The rutile cell is partly rebuilt, since its framework has 1 bond that the ideal phase lacks.", "In the LDA a field of 1 MV/cm seems to switch the cell to another polarisation or form, which may even lie slightly lower, so the permittivity between the fields includes that jump, and may not be reversible.", "In r²SCAN+rVV10 and PBEsol a field of 1 MV/cm polarises it over 50% more than its static permittivity would, so it's probably driven into or near another form, and may not come back.", "In r²SCAN+rVV10, PBEsol and the LDA the cell is polar, so its permittivity may be a frozen ferroelectric's, and far from that at room temperature."]}, "run_times": ["a search with the learned potential PET-MAD, 4 runs (47 atoms): 345 to 579 s each on 16 vCPUs (AMD EPYC, Intel Xeon).", "a search with the learned potential PET-MAD, 4 runs (47 atoms): 452 to 772 s each on 32 vCPUs (AMD EPYC, Intel Xeon).", "PBEsol relaxation in VASP, 25 runs (47 atoms): 124 to 1,344 s each on 32 vCPUs (AMD EPYC, Intel Xeon).", "PBEsol forces on displaced atoms in VASP, 34 runs (47 atoms): 1,140 to 3,361 s each on 32 vCPUs (AMD EPYC, Intel Xeon).", "r²SCAN+rVV10 relaxation in VASP, 10 runs (47 atoms): 423 to 1,630 s each on 32 vCPUs (AMD EPYC, Intel Xeon).", "PBEsol permittivity and Born charges by perturbation theory in VASP, 3 runs (47 atoms): 1,936 to 5,116 s each on 32 vCPUs (AMD EPYC).", "r²SCAN+rVV10 forces on displaced atoms in VASP, 16 runs (47 atoms): 1,035 to 2,293 s each on 32 vCPUs (AMD EPYC, Intel Xeon).", "LDA relaxation in VASP, 9 runs (47 atoms): 131 to 1,251 s each on 32 vCPUs (AMD EPYC, Intel Xeon).", "LDA forces on displaced atoms in VASP, 10 runs (47 atoms): 163 to 2,049 s each on 32 vCPUs (AMD EPYC, Intel Xeon).", "r²SCAN+rVV10 relaxation under constant forces in VASP, 9 runs (47 atoms): 1,274 to 2,816 s each on 32 vCPUs (AMD EPYC, Intel Xeon).", "r²SCAN+rVV10 levels on a fine mesh in VASP (47 atoms): 1,520 s on 32 vCPUs (AMD EPYC).", "PBEsol relaxation under constant forces in VASP, 3 runs (47 atoms): 1,133 to 1,354 s each on 32 vCPUs (AMD EPYC, Intel Xeon).", "PBEsol levels on a fine mesh in VASP, 5 runs (47 atoms): 728 to 1,168 s each on 32 vCPUs (AMD EPYC).", "LDA permittivity and Born charges by perturbation theory in VASP (47 atoms): 2,827 s on 32 vCPUs (AMD EPYC).", "LDA relaxation under constant forces in VASP, 4 runs (47 atoms): 764 to 1,250 s each on 32 vCPUs (AMD EPYC).", "LDA levels on a fine mesh in VASP (47 atoms): 767 s on 32 vCPUs (AMD EPYC).", "HSE06 single point in VASP, 4 runs (47 atoms): 1,167 to 2,105 s each on 32 vCPUs (AMD EPYC, Intel Xeon).", "dielectric-dependent hybrid single point in VASP (47 atoms): 1,530 s on 32 vCPUs (AMD EPYC).", "a relaxation with the learned potential PET-MAD (47 atoms): 62 s on 8 vCPUs (Intel Xeon)."]}